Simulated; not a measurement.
{"material": "HfZn₂ on CdS(000-1)", "family": "metallic compounds on III–V and II–VI semiconductors", "design": {"semiconductor": "CdS", "face": "(000-1)", "contact": "HfZn2"}, "name": "HfZn₂ on CdS(000-1)", "semiconductor": "CdS", "semiconductor_face": "(000-1)", "contact": "HfZn2", "contact_structure": "relaxed from COD 7221109", "contact_space_group": "Fd-3m", "spin": "none, so any magnetic order is left out", "terminating_element": null, "segregated_element": null, "method": "Periodic cells of alternating semiconductor and contact, each with two interfaces and its own orientation of the contact, which takes the strain. The learned potential PET-MAD chose each cell's endings and arrangement. Our DFT code then relaxed all but the semiconductor's middle in r²SCAN (PAW, 480 eV). A barrier joins r²SCAN's Fermi level to the bulk's HSE06 band edges through the electrostatic potential in that middle, with spin–orbit coupling in the valence edge. It is the named face's, and the interface energy is the mean of that face's and the opposite one's. The interface energy is against the bulk semiconductor and the strained contact, whose strain energy is the learned potential's, at the chemical potentials given, which are in the middle of any range that is left free, and against the pure element for any added atoms. That with no reservoir has each cell at the potentials that favour it least, of those that the two crystals allow. A relaxation has settled once its forces are under 0.12 eV/Å and the next step promises under 0.03 eV, or once they are under 0.35 eV/Å and two steps have gained under 0.03 eV.", "check_against_measurements": {"summary": "This method failed its comparison with measurements on such contacts. Against 47 published barriers of cleanly laid contacts on III–V crystals, nearly all pure metals and two on an antimony-covered face, it was 0.30 eV off (root mean square), and 0.19 eV too low on average. The difference between two contacts on one crystal was 0.22 eV off, which is worse than the 0.17 eV of predicting none, though the difference between two semiconductors under one metal did beat that. These compounds, the ordered alloys and interface energies are unchecked. So these values are this method's, and aren't known to be a real contact's.", "properties": {}}, "notes": ["on this polar face the barrier is rough, as the potential's slope in the semiconductor's middle is followed in a straight line to the face", "every interface is clean and at 0 K; the search lets the outer 3 to 4 Å of each crystal mix, which for a reactive metal can take up most or all of the contact, as that may be only 11 Å thick", "the search is short and can miss the lowest arrangement, and the barriers have no image lowering or band bending", "the k-mesh is shifted to leave out the zone's centre, so states at a band's very edge aren't sampled; a negative barrier means that the Fermi level lies in the band, and its size is rough", "VASP supplied the band edges' small steps from the k-mesh to the true extrema, and the spin–orbit shift", "the search could add or remove outer atoms, so the element that meets the contact needn't be the one that usually ends this face", "the comparison with measurements above has no II–VI crystal; in a separate one, electron barriers on ZnS, ZnTe and CdTe were nearly 0.4 eV too low"], "caution": "Some of these results are doubtful; see the notes after them.", "electron_barrier_eV": 0.44, "hole_barrier_eV": 1.72, "hse06_band_gap_eV": 2.16, "interface_energy_J_per_m2": -0.42, "interface_energy_with_no_reservoir_J_per_m2": 0.35, "values_are": "means over the cells", "cells_without_a_result": 0, "barrier_standard_error_eV": 0.14, "barrier_standard_error_is": "from the 0.14 eV by which such a contact's cells usually scatter", "chemical_potentials_against_the_elements_eV": {"Cd": -0.81, "S": -0.81, "Hf": -0.38, "Zn": -0.19}, "cells": [{"contact_face": "(100)", "contact_strains_percent": [-0.8, -4.5], "area_angstrom2": 75.3, "formula": "Cd35Hf25S42Zn42", "electron_barrier_eV": 0.44, "hole_barrier_eV": 1.72, "interface_energy_J_per_m2": -0.42, "rough_electron_barrier_at_the_opposite_face_eV": -0.43, "k_mesh": [4, 4, 1], "largest_force_eV_per_angstrom": 0.085, "relaxation_settled": true, "thickest_mixed_layer_angstrom": 0.7, "contact_atoms": 67, "contact_atoms_over_3.6_angstrom_from_the_semiconductors": 42, "structure_from_the_learned_potential": {"lattice_angstrom": [[6.256, 3.612, 0.0], [-8.341, 7.223, 0.0], [3.563, -3.935, 39.735]], "species": ["Zn", "Zn", "Zn", "Zn", "Zn", "Zn", "Hf", "Hf", "Hf", "Zn", "Zn", "Zn", "Zn", "Zn", "Zn", "Hf", "Hf", "Hf", "S", "S", "S", "S", "S", "S", "Cd", "Cd", "Cd", "Cd", "Cd", "S", "S", "S", "S", "S", "Cd", "Cd", "Cd", "Cd", "Cd", "S", "S", "S", "S", "S", "Cd", "Cd", "Cd", "Cd", "Cd", "S", "S", "S", "S", "S", "Cd", "Cd", "Cd", "Cd", "Cd", "S", "S", "S", "S", "S", "Cd", "Cd", "Cd", "Cd", "Cd", "S", "S", "S", "S", "S", "Cd", "Cd", "Cd", "Cd", "Cd", "S", "S", "S", "S", "S", "Cd", "Cd", "Cd", "Cd", "Cd", "S", "Hf", "S", "S", "S", "S", "S", "Hf", "Hf", "Hf", "Zn", "Zn", "Zn", "Zn", "Zn", "Zn", "Hf", "Hf", "Hf", "Zn", "Zn", "Zn", "Zn", "Zn", "Zn", "Hf", "Hf", "Hf", "Zn", "Zn", "Zn", "Zn", "Zn", "Zn", "Hf", "Hf", "Hf", "Zn", "Zn", "Zn", "Zn", "Zn", "Zn", "Hf", "Hf", "Hf", "Zn", "Zn", "Zn", "Zn", "Zn", "Zn", "Hf", "Hf", "Hf"], "cartesian_positions_angstrom": [[2.691, 5.243, -14.93], [-7.044, 7.646, -14.922], [-2.178, 6.452, -14.915], [0.234, 5.867, -14.925], [-4.633, 7.071, -14.922], [-1.155, 1.051, -14.916], [-1.663, 3.749, -14.021], [-0.27, 8.558, -14.006], [3.193, 2.547, -13.998], [-3.781, 5.493, -13.222], [1.84, 6.81, -13.223], [-2.382, 10.308, -13.214], [1.099, 4.307, -13.215], [0.453, 2.006, -13.221], [-3.05, 8.026, -13.207], [-0.968, 6.151, -12.109], [-5.836, 7.352, -12.09], [3.902, 4.945, -12.096], [-1.628, 3.74, -11.429], [-0.304, 8.562, -11.403], [3.184, 2.551, -11.372], [0.074, 0.719, -11.254], [1.485, 5.57, -11.248], [-3.4, 6.741, -11.255], [2.057, 3.6, -9.09], [0.075, 7.268, -8.972], [-2.033, 3.646, -8.812], [-4.132, 7.248, -8.71], [6.239, 3.618, -8.69], [4.111, 4.828, -8.109], [0.055, 4.856, -8.091], [-6.232, 8.455, -8.073], [-4.135, 4.81, -8.075], [-2.02, 8.432, -8.065], [-6.256, 8.427, -5.5], [-4.17, 4.816, -5.5], [-2.085, 8.427, -5.5], [4.17, 4.816, -5.5], [0.0, 4.816, -5.5], [-4.17, 7.223, -4.666], [-2.085, 3.612, -4.666], [0.0, 7.223, -4.666], [0.0, 0.0, -4.666], [2.085, 3.612, -4.666], [-4.17, 7.223, -2.112], [-2.085, 3.612, -2.112], [0.0, 7.223, -2.112], [0.0, 0.0, -2.112], [2.085, 3.612, -2.112], [-6.256, 8.427, -1.277], [-4.17, 4.816, -1.277], [-2.085, 8.427, -1.277], [4.17, 4.816, -1.277], [0.0, 4.816, -1.277], [-6.256, 8.427, 1.277], [-4.17, 4.816, 1.277], [-2.085, 8.427, 1.277], [4.17, 4.816, 1.277], [0.0, 4.816, 1.277], [-4.17, 7.223, 2.112], [-2.085, 3.612, 2.112], [0.0, 7.223, 2.112], [0.0, 0.0, 2.112], [2.085, 3.612, 2.112], [-4.17, 7.223, 4.666], [-2.085, 3.612, 4.666], [0.0, 7.223, 4.666], [0.0, 0.0, 4.666], [2.085, 3.612, 4.666], [-6.256, 8.427, 5.5], [-4.17, 4.816, 5.5], [-2.085, 8.427, 5.5], [4.17, 4.816, 5.5], [0.0, 4.816, 5.5], [-4.217, 4.803, 8.012], [0.092, 4.826, 8.017], [2.023, 1.206, 8.03], [-2.029, 8.436, 8.057], [4.118, 4.697, 8.078], [-2.082, 3.582, 8.707], [-4.16, 7.23, 8.767], [-2.112, 10.814, 8.97], [0.024, 7.226, 9.006], [2.037, 3.556, 9.067], [-1.785, 4.807, 10.862], [-4.777, 7.177, 11.25], [0.844, 2.902, 11.362], [-7.497, 6.929, 11.454], [0.419, 7.735, 11.606], [-2.505, 8.252, 12.189], [-1.611, 6.115, 13.388], [-2.264, 3.49, 13.713], [2.61, 2.215, 13.819], [0.831, 5.189, 13.837], [-4.151, 6.338, 13.998], [5.82, 3.935, 14.016], [0.16, 2.819, 14.482], [-3.374, 8.799, 14.552], [1.534, 7.545, 14.548], [-0.526, 9.414, 15.698], [-1.243, 7.099, 15.788], [2.944, 3.491, 15.751], [3.6, 5.795, 15.77], [-6.103, 8.15, 15.779], [-1.894, 4.678, 15.846], [0.795, 5.239, 16.489], [-3.977, 6.409, 16.563], [5.736, 4.024, 16.564], [1.36, 2.534, 17.463], [-4.514, 9.136, 17.472], [-3.509, 3.732, 17.491], [-1.058, 3.101, 17.494], [0.347, 7.922, 17.512], [-2.106, 8.56, 17.522], [-1.573, 5.828, 18.438], [3.273, 4.616, 18.345], [-6.431, 7.047, 18.361], [-3.667, 7.643, 19.322], [1.21, 6.425, 19.318], [-0.183, 1.62, 19.307], [-2.974, 10.051, 19.316], [-4.359, 5.226, 19.326], [0.506, 4.021, 19.304], [-0.88, 8.249, 20.246], [-2.278, 3.411, 20.248], [2.591, 2.22, 20.233], [-5.227, 6.737, 21.154], [-0.358, 5.529, 21.158], [4.502, 4.327, 21.147], [-7.66, 7.341, 21.15], [-2.795, 6.134, 21.162], [2.07, 4.925, 21.151], [1.551, 7.636, 22.077], [0.162, 2.823, 22.071], [-3.316, 8.843, 22.072], [-0.536, 9.443, 22.985], [-1.929, 4.625, 22.991], [2.936, 3.423, 22.986], [-6.093, 8.246, 22.988], [-1.223, 7.038, 22.991], [3.64, 5.833, 22.988], [-4.01, 6.435, 23.934], [0.852, 5.228, 23.94], [5.72, 4.024, 23.93]]}, "structure_relaxed_in_r2scan": {"lattice_angstrom": [[6.256, 3.612, 0.0], [-8.341, 7.223, 0.0], [3.563, -3.939, 39.826]], "species": ["Zn", "Zn", "Zn", "Zn", "Zn", "Zn", "Hf", "Hf", "Hf", "Zn", "Zn", "Zn", "Zn", "Zn", "Zn", "Hf", "Hf", "Hf", "S", "S", "S", "S", "S", "S", "Cd", "Cd", "Cd", "Cd", "Cd", "S", "S", "S", "S", "S", "Cd", "Cd", "Cd", "Cd", "Cd", "S", "S", "S", "S", "S", "Cd", "Cd", "Cd", "Cd", "Cd", "S", "S", "S", "S", "S", "Cd", "Cd", "Cd", "Cd", "Cd", "S", "S", "S", "S", "S", "Cd", "Cd", "Cd", "Cd", "Cd", "S", "S", "S", "S", "S", "Cd", "Cd", "Cd", "Cd", "Cd", "S", "S", "S", "S", "S", "Cd", "Cd", "Cd", "Cd", "Cd", "S", "Hf", "S", "S", "S", "S", "S", "Hf", "Hf", "Hf", "Zn", "Zn", "Zn", "Zn", "Zn", "Zn", "Hf", "Hf", "Hf", "Zn", "Zn", "Zn", "Zn", "Zn", "Zn", "Hf", "Hf", "Hf", "Zn", "Zn", "Zn", "Zn", "Zn", "Zn", "Hf", "Hf", "Hf", "Zn", "Zn", "Zn", "Zn", "Zn", "Zn", "Hf", "Hf", "Hf", "Zn", "Zn", "Zn", "Zn", "Zn", "Zn", "Hf", "Hf", "Hf"], "cartesian_positions_angstrom": [[2.697, 5.232, -14.926], [-7.042, 7.635, -14.923], [-2.17, 6.445, -14.91], [0.222, 5.878, -14.921], [-4.646, 7.083, -14.922], [-1.166, 1.064, -14.916], [-1.667, 3.746, -13.974], [-0.275, 8.556, -13.966], [3.188, 2.555, -13.955], [-3.782, 5.501, -13.226], [1.835, 6.803, -13.224], [-2.388, 10.322, -13.211], [1.094, 4.311, -13.213], [0.45, 1.998, -13.234], [-3.054, 8.022, -13.208], [-0.972, 6.139, -12.072], [-5.833, 7.365, -12.052], [3.902, 4.954, -12.06], [-1.649, 3.748, -11.441], [-0.282, 8.582, -11.457], [3.183, 2.546, -11.39], [0.07, 0.734, -11.225], [1.472, 5.572, -11.218], [-3.402, 6.754, -11.235], [2.055, 3.602, -9.118], [0.068, 7.236, -9.056], [-2.047, 3.642, -8.838], [-4.133, 7.245, -8.737], [6.238, 3.607, -8.711], [4.108, 4.823, -8.088], [0.042, 4.837, -8.067], [-6.233, 8.457, -8.055], [-4.158, 4.798, -8.062], [-2.013, 8.422, -8.044], [-6.256, 8.427, -5.5], [-4.17, 4.816, -5.5], [-2.085, 8.427, -5.5], [4.17, 4.816, -5.5], [0.0, 4.816, -5.5], [-4.17, 7.223, -4.666], [-2.085, 3.612, -4.666], [0.0, 7.223, -4.666], [0.0, 0.0, -4.666], [2.085, 3.612, -4.666], [-4.17, 7.223, -2.112], [-2.085, 3.612, -2.112], [0.0, 7.223, -2.112], [0.0, 0.0, -2.112], [2.085, 3.612, -2.112], [-6.256, 8.427, -1.277], [-4.17, 4.816, -1.277], [-2.085, 8.427, -1.277], [4.17, 4.816, -1.277], [0.0, 4.816, -1.277], [-6.256, 8.427, 1.277], [-4.17, 4.816, 1.277], [-2.085, 8.427, 1.277], [4.17, 4.816, 1.277], [0.0, 4.816, 1.277], [-4.17, 7.223, 2.112], [-2.085, 3.612, 2.112], [0.0, 7.223, 2.112], [0.0, 0.0, 2.112], [2.085, 3.612, 2.112], [-4.17, 7.223, 4.666], [-2.085, 3.612, 4.666], [0.0, 7.223, 4.666], [0.0, 0.0, 4.666], [2.085, 3.612, 4.666], [-6.256, 8.427, 5.5], [-4.17, 4.816, 5.5], [-2.085, 8.427, 5.5], [4.17, 4.816, 5.5], [0.0, 4.816, 5.5], [-4.214, 4.812, 8.024], [0.097, 4.833, 8.021], [2.029, 1.213, 8.046], [-2.025, 8.441, 8.075], [4.121, 4.702, 8.1], [-2.079, 3.588, 8.67], [-4.157, 7.236, 8.739], [-2.106, 10.822, 8.962], [0.026, 7.228, 8.981], [2.039, 3.564, 9.032], [-1.672, 4.774, 10.836], [-4.753, 7.131, 11.255], [0.75, 2.867, 11.335], [-7.493, 6.954, 11.463], [0.392, 7.79, 11.59], [-2.508, 8.239, 12.144], [-1.601, 6.15, 13.337], [-2.267, 3.524, 13.678], [2.622, 2.234, 13.821], [0.786, 5.195, 13.858], [-4.145, 6.356, 14.035], [5.887, 3.889, 14.026], [0.164, 2.782, 14.412], [-3.374, 8.818, 14.548], [1.526, 7.558, 14.52], [-0.523, 9.406, 15.695], [-1.257, 7.094, 15.764], [2.963, 3.502, 15.758], [3.6, 5.824, 15.756], [-6.116, 8.161, 15.775], [-1.893, 4.687, 15.818], [0.805, 5.246, 16.462], [-3.978, 6.432, 16.552], [5.724, 4.047, 16.533], [1.346, 2.547, 17.46], [-4.525, 9.136, 17.49], [-3.507, 3.755, 17.489], [-1.053, 3.118, 17.489], [0.343, 7.904, 17.504], [-2.119, 8.565, 17.511], [-1.566, 5.842, 18.437], [3.254, 4.622, 18.361], [-6.45, 7.041, 18.348], [-3.674, 7.646, 19.35], [1.204, 6.433, 19.348], [-0.189, 1.62, 19.329], [-2.979, 10.063, 19.335], [-4.365, 5.237, 19.349], [0.505, 4.026, 19.338], [-0.886, 8.263, 20.286], [-2.28, 3.416, 20.275], [2.586, 2.216, 20.268], [-5.226, 6.739, 21.202], [-0.365, 5.534, 21.2], [4.499, 4.328, 21.196], [-7.666, 7.349, 21.198], [-2.795, 6.136, 21.201], [2.062, 4.928, 21.192], [1.544, 7.634, 22.128], [0.16, 2.825, 22.134], [-3.324, 8.844, 22.126], [-0.542, 9.449, 23.047], [-1.931, 4.631, 23.05], [2.929, 3.431, 23.047], [-6.096, 8.24, 23.05], [-1.23, 7.035, 23.052], [3.636, 5.829, 23.044], [-4.008, 6.44, 24.013], [0.846, 5.228, 24.027], [5.717, 4.024, 24.013]]}}], "notes_on_the_results": {"notes": ["in cell 1 the two interfaces together are rich in the semiconductor's anions, as the search could choose among a face's endings and add atoms; a real contact with fewer to draw on could have another barrier", "a negative interface energy may mean that the two crystals gain by reacting, or may come from where a free chemical potential was put in its range. The barrier is that of the arrangements found, and another search could give a different one", "the search could add or remove atoms at the chemical potentials given, as if from a reservoir, and the interface energy includes what that gained; had the two crystals been their only source, with pure elements left over, the same cells would give 0.35 J/m², or less if those elements reacted in turn", "the calculated gap is 0.2 to 0.4 eV narrower than the measured one"]}, "run_times": ["structure search with the learned potential PET-MAD, 2 runs (125 to 144 atoms): 719 to 1,167 s each on 16 vCPUs (AMD EPYC, Intel Xeon).", "r²SCAN relaxation in our DFT code (144 atoms): 290 s on 16 vCPUs (Intel Xeon).", "r²SCAN single point in our DFT code (144 atoms): 2,483 s on 16 vCPUs (Intel Xeon)."]}